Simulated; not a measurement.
{"series": "Ions by the loss of X from Zn(allyl)X, in the gas", "what_changes": "the ligand X", "about": "These values are gathered from the members' own records, and the series may have further members that aren't given here. A pair of members is compared in the methods that have both. The methods disagree on it if two put it in opposite orders, each by more than any stated margin, and it's otherwise too close to tell if one is within that margin. Signs are counted likewise. A percentage is null where the mean size is within the margin. Agreement between methods doesn't show that they're right.", "quantities": [{"quantity": "the threshold at 0 K of dissociative attachment, with the electron on what is lost, in eV", "methods_and_checks": ["A threshold is the least energy that an electron has to bring for the parts at rest, with no barrier or resonance calculated, and a negative one means that the step gives out energy. Single points in PySCF, in a triple-zeta basis with diffuse functions (quadruple zeta for CCSD(T)), on ωB97X-D3(BJ) structures, with a shared spin–orbit shift and, unless the value is vertical, zero-point energy. A member may never have been made. Each ion has the lowest form that any start reached. Other isomers weren't searched for, and may lie lower. Thresholds of attachment aren't checked against measurements."], "members": [{"member": "e⁻ + Zn(allyl)2 → Zn(allyl) + allyl⁻ (X = allyl, allyl)", "ωB97M-V": 1.87, "PBE0-D3(BJ)": 1.79, "r²SCAN-D4": 1.72, "B2GP-PLYP-D3(BJ)": 1.86, "CCSD(T)": 2.03}, {"member": "e⁻ + Zn(allyl)Me → Zn(allyl) + CH3⁻ (X = Me)", "ωB97M-V": 3.02, "PBE0-D3(BJ)": 2.98, "r²SCAN-D4": 2.92, "B2GP-PLYP-D3(BJ)": 3.0, "CCSD(T)": 3.07}, {"member": "e⁻ + Zn(allyl)Cl → Zn(allyl) + Cl⁻ (X = Cl)", "ωB97M-V": 0.99, "PBE0-D3(BJ)": 0.94, "r²SCAN-D4": 0.91, "B2GP-PLYP-D3(BJ)": 0.98, "CCSD(T)": 1.1}], "agreement": {"margin": 0.05, "all methods": {"on_each_member's_sign": {"agree": 3, "disagree": 0}, "on_each_pair's_order": {"agree": 3, "disagree": 0}}, "PBE0-D3(BJ) against ωB97M-V": {"on_each_member's_sign": {"agree": 3, "disagree": 0}, "on_each_pair's_order": {"agree": 3, "disagree": 0}, "mean_difference": -0.0567, "mean_absolute_difference_as_percent_of_the_mean_size": 2.9, "mean_absolute_difference_in_changes_between_members_as_percent_of_their_mean_size": 2.0}, "r²SCAN-D4 against ωB97M-V": {"on_each_member's_sign": {"agree": 3, "disagree": 0}, "on_each_pair's_order": {"agree": 3, "disagree": 0}, "mean_difference": -0.11, "mean_absolute_difference_as_percent_of_the_mean_size": 5.6, "mean_absolute_difference_in_changes_between_members_as_percent_of_their_mean_size": 3.4}, "B2GP-PLYP-D3(BJ) against ωB97M-V": {"on_each_member's_sign": {"agree": 3, "disagree": 0}, "on_each_pair's_order": {"agree": 3, "disagree": 0}, "mean_difference": -0.0133, "mean_absolute_difference_as_percent_of_the_mean_size": 0.7, "mean_absolute_difference_in_changes_between_members_as_percent_of_their_mean_size": 0.5}, "CCSD(T) against ωB97M-V": {"on_each_member's_sign": {"agree": 3, "disagree": 0}, "on_each_pair's_order": {"agree": 3, "disagree": 0}, "mean_difference": 0.107, "mean_absolute_difference_as_percent_of_the_mean_size": 5.4, "mean_absolute_difference_in_changes_between_members_as_percent_of_their_mean_size": 5.4}}}, {"quantity": "the threshold at 0 K of dissociative ionisation, in eV", "methods_and_checks": ["A threshold is the least energy that an electron has to bring for the parts at rest, with no barrier or resonance calculated, and a negative one means that the step gives out energy. Single points in PySCF, in a triple-zeta basis with diffuse functions (quadruple zeta for CCSD(T)), on ωB97X-D3(BJ) structures, with a shared spin–orbit shift and, unless the value is vertical, zero-point energy. A member may never have been made. Each ion has the lowest form that any start reached. Other isomers weren't searched for, and may lie lower. The check that follows covers only the members that are marked as within it. On 16 measured thresholds of dissociative ionisation (of halomethanes, three hydrides and three carbonyls), ωB97M-V is off by a mean of 0.25 eV (2.1%), which passes the limit of 3% that was set beforehand, as do its trends."], "members": [{"member": "e⁻ + Zn(allyl)2 → Zn(allyl)⁺ + allyl + 2 e⁻ (X = allyl, allyl)", "ωB97M-V": 9.36, "PBE0-D3(BJ)": 9.15, "r²SCAN-D4": 9.1, "B2GP-PLYP-D3(BJ)": 9.22, "CCSD(T)": 9.46}, {"member": "e⁻ + Zn(allyl)Me → Zn(allyl)⁺ + CH3 + 2 e⁻ (X = Me)", "ωB97M-V": 10.08, "PBE0-D3(BJ)": 9.87, "r²SCAN-D4": 9.83, "B2GP-PLYP-D3(BJ)": 9.85, "CCSD(T)": 10.08}, {"member": "e⁻ + Zn(allyl)Cl → Zn(allyl)⁺ + Cl + 2 e⁻ (X = Cl)", "ωB97M-V": 11.58, "PBE0-D3(BJ)": 11.42, "r²SCAN-D4": 11.53, "B2GP-PLYP-D3(BJ)": 11.38, "CCSD(T)": 11.58}], "agreement": {"margin": 0.05, "all methods": {"on_each_member's_sign": {"agree": 3, "disagree": 0}, "on_each_pair's_order": {"agree": 3, "disagree": 0}}, "PBE0-D3(BJ) against ωB97M-V": {"on_each_member's_sign": {"agree": 3, "disagree": 0}, "on_each_pair's_order": {"agree": 3, "disagree": 0}, "mean_difference": -0.193, "mean_absolute_difference_as_percent_of_the_mean_size": 1.9, "mean_absolute_difference_in_changes_between_members_as_percent_of_their_mean_size": 2.3}, "r²SCAN-D4 against ωB97M-V": {"on_each_member's_sign": {"agree": 3, "disagree": 0}, "on_each_pair's_order": {"agree": 3, "disagree": 0}, "mean_difference": -0.187, "mean_absolute_difference_as_percent_of_the_mean_size": 1.8, "mean_absolute_difference_in_changes_between_members_as_percent_of_their_mean_size": 9.5}, "B2GP-PLYP-D3(BJ) against ωB97M-V": {"on_each_member's_sign": {"agree": 3, "disagree": 0}, "on_each_pair's_order": {"agree": 3, "disagree": 0}, "mean_difference": -0.19, "mean_absolute_difference_as_percent_of_the_mean_size": 1.8, "mean_absolute_difference_in_changes_between_members_as_percent_of_their_mean_size": 4.1}, "CCSD(T) against ωB97M-V": {"on_each_member's_sign": {"agree": 3, "disagree": 0}, "on_each_pair's_order": {"agree": 3, "disagree": 0}, "mean_difference": 0.0333, "mean_absolute_difference_as_percent_of_the_mean_size": 0.3, "mean_absolute_difference_in_changes_between_members_as_percent_of_their_mean_size": 4.5}}}, {"quantity": "the threshold at 0 K of dissociative attachment, with the electron on what remains, in eV", "methods_and_checks": ["A threshold is the least energy that an electron has to bring for the parts at rest, with no barrier or resonance calculated, and a negative one means that the step gives out energy. Single points in PySCF, in a triple-zeta basis with diffuse functions (quadruple zeta for CCSD(T)), on ωB97X-D3(BJ) structures, with a shared spin–orbit shift and, unless the value is vertical, zero-point energy. A member may never have been made. Each ion has the lowest form that any start reached. Other isomers weren't searched for, and may lie lower. Thresholds of attachment aren't checked against measurements."], "members": [{"member": "e⁻ + Zn(allyl)2 → Zn(allyl)⁻ + allyl (X = allyl, allyl)", "ωB97M-V": 1.17, "PBE0-D3(BJ)": 1.06, "r²SCAN-D4": 0.93, "B2GP-PLYP-D3(BJ)": 1.17, "CCSD(T)": 1.3}, {"member": "e⁻ + Zn(allyl)Me → Zn(allyl)⁻ + CH3 (X = Me)", "ωB97M-V": 1.89, "PBE0-D3(BJ)": 1.78, "r²SCAN-D4": 1.67, "B2GP-PLYP-D3(BJ)": 1.8, "CCSD(T)": 1.93}, {"member": "e⁻ + Zn(allyl)Cl → Zn(allyl)⁻ + Cl (X = Cl)", "ωB97M-V": 3.39, "PBE0-D3(BJ)": 3.33, "r²SCAN-D4": 3.36, "B2GP-PLYP-D3(BJ)": 3.33, "CCSD(T)": 3.42}], "agreement": {"margin": 0.05, "all methods": {"on_each_member's_sign": {"agree": 3, "disagree": 0}, "on_each_pair's_order": {"agree": 3, "disagree": 0}}, "PBE0-D3(BJ) against ωB97M-V": {"on_each_member's_sign": {"agree": 3, "disagree": 0}, "on_each_pair's_order": {"agree": 3, "disagree": 0}, "mean_difference": -0.0933, "mean_absolute_difference_as_percent_of_the_mean_size": 4.3, "mean_absolute_difference_in_changes_between_members_as_percent_of_their_mean_size": 2.3}, "r²SCAN-D4 against ωB97M-V": {"on_each_member's_sign": {"agree": 3, "disagree": 0}, "on_each_pair's_order": {"agree": 3, "disagree": 0}, "mean_difference": -0.163, "mean_absolute_difference_as_percent_of_the_mean_size": 7.6, "mean_absolute_difference_in_changes_between_members_as_percent_of_their_mean_size": 9.5}, "B2GP-PLYP-D3(BJ) against ωB97M-V": {"on_each_member's_sign": {"agree": 3, "disagree": 0}, "on_each_pair's_order": {"agree": 3, "disagree": 0}, "mean_difference": -0.05, "mean_absolute_difference_as_percent_of_the_mean_size": 2.3, "mean_absolute_difference_in_changes_between_members_as_percent_of_their_mean_size": 4.1}, "CCSD(T) against ωB97M-V": {"on_each_member's_sign": {"agree": 3, "disagree": 0}, "on_each_pair's_order": {"agree": 3, "disagree": 0}, "mean_difference": 0.0667, "mean_absolute_difference_as_percent_of_the_mean_size": 3.1, "mean_absolute_difference_in_changes_between_members_as_percent_of_their_mean_size": 4.5}}}]}